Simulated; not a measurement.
{"formula": "Tl4V3F10", "space_group": "I4/mmm", "property": "relaxed structure and formation energy", "method": {"name": "r²SCAN+U (U = 1 eV on V)", "program": "our DFT code", "known_error": "On oxides and halides with a U in our tests, it missed measured formation enthalpies by 0.03 eV per atom and volumes by 1% on average. Its competing phases and elements may have used any of our builds. Put on one zero, their energies agreed within 0.13 meV per atom in nine of ten, but about one magnetic run in fifty ended in another state."}, "notes": ["A learned potential took the relaxation's first steps, and DFT finished it. No distortion of lower symmetry was looked for, except any that an order of spins or orbitals brings, so the crystal may be unstable against one.", "The values with spin–orbit coupling rest on a further run, with no atom moved and the spins started along c. All the others leave it out. In our tests on six compounds, our DFT code and VASP differed by 0.01 eV per atom on average in the coupling's effect on the formation energy.", "The hull is built from a list of measured and predicted phases of these elements, in the same method. Most of those were relaxed by a learned potential and then loosely by DFT, which in a few left the potential's cell as it was.", "The energies of the metals with a U, and of O₂, F₂ and Cl₂, each have a shift that is fitted to measured formation enthalpies.", "In our tests on fluorides of Cr and Co, the method favoured the metal's higher valence by about 0.2 eV per metal atom, which bears on the energy above the hull.", "A label such as Tl1 counts that element's sites, in the structure's order.", "The formation energy is relative to hcp Tl, V's fitted energy and F₂'s fitted energy.", "Our list of phases has no other structure of this formula, so none was compared.", "Its gap is called direct or indirect in the zone of the magnetic cell, which is twice as large as the crystal's primitive cell and folds its bands.", "In our tests on five chlorides and bromides, the gap in r²SCAN with a U was up to 1.5 eV too narrow. We have tested no fluoride, whose gap may be several eV too narrow.", "With spin–orbit coupling a gap in r²SCAN+U is usually too narrow, so it needn't be nearer the real one than the gap without.", "r²SCAN+U can choose the wrong magnetic order, or give one to a crystal that really has none."], "caution": "Some of these results are doubtful; see the notes after them.", "values": {"formation_energy_eV_per_atom": -2.521, "energy_above_hull_meV_per_atom": 12, "band_gap_eV": 1.2, "gap_is_direct": false, "least_direct_gap_eV": 1.22, "density_g_per_cm3": 7.2, "volume_Å3_per_atom": 15.74, "magnetic_order": "antiferromagnetic", "kind_of_order_is_decided_in_this_method": true, "net_moment_μB_per_formula_unit": 0.0, "formation_energy_with_spin_orbit_eV_per_atom": -2.475, "band_gap_with_spin_orbit_eV": 1.0, "dimensions_of_bonding": 3, "is_polar": false, "nearest_neighbours_Å": {"V–F": 2.06, "Tl–F": 2.8}, "neighbours": {"Tl1": "9 F (1 at 2.80, 4 at 2.93 and 4 at 2.95 Å)", "Tl2": "12 F (4 at 2.95, 4 at 2.96 and 4 at 2.97 Å) [TlF₁₂ cuboctahedron]", "V1 and V2": "6 F at 2.06 to 2.11 Å [VF₆ octahedron]", "F1, F2 and F4": "2 V at 2.09 to 2.11 Å (179 to 180° apart) and 4 Tl at 2.93 to 2.97 Å", "F3": "1 V at 2.06 Å and 5 Tl (1 at 2.80 and 4 at 2.95 Å)"}, "shortest_distances_of_other_pairs_Å": {"Tl–V": 3.61}, "lowest_mixture_of_other_formulas": [{"formula": "TlVF3", "space_group": "Pm-3m", "share_of_atoms": 0.735, "formation_energy_eV_per_atom": -2.61, "structure_is_by_analogy": true}, {"formula": "Tl2VF5", "space_group": "C2/c", "share_of_atoms": 0.235, "formation_energy_eV_per_atom": -2.614, "structure_is_from": "Alexandria"}, {"formula": "Tl", "share_of_atoms": 0.029}], "energy_above_that_mixture_meV_per_atom": 12}, "structure": {"cell": {"a": 4.175, "c": 30.697}, "sites": [["Tl", "4e", 0, 0, 0.2954], ["Tl", "4e", 0, 0, 0.4316], ["V", "2a", 0, 0, 0], ["V", "4e", 0, 0, 0.1371], ["F", "4c", 0, 0.5, 0], ["F", "4e", 0, 0, 0.0683], ["F", "4e", 0, 0, 0.2043], ["F", "8g", 0, 0.5, 0.1374]], "relaxed_in": "r²SCAN+U (U = 1 eV on V)", "before_relaxation": {"source": "a calculated one from the Alexandria database", "space_group": "I4/mmm", "cell": {"a": 4.265, "c": 31.226}, "sites": [["Tl", "4e", 0, 0, 0.2954], ["Tl", "4e", 0, 0, 0.4316], ["V", "2a", 0, 0, 0], ["V", "4e", 0, 0, 0.1376], ["F", "4c", 0, 0.5, 0], ["F", "4e", 0, 0, 0.0686], ["F", "4e", 0, 0, 0.2052], ["F", "8g", 0, 0.5, 0.1376]]}}, "notes_on_the_results": {"notes": ["Through its 9 F, Tl1 shares faces with 5 Tl and 4 V, edges with 4 Tl, and corners with 8 Tl and 1 V. Through its 12 F, Tl2 shares faces with 6 Tl and 8 V, and corners with 12 Tl. Through its 6 F, V1 shares faces with 8 Tl, and corners with 6 V (V–F–V 180°). Through its 6 F, V2 shares faces with 8 Tl, and corners with 1 Tl and 5 V (V–F–V 179 to 180°).", "The relaxed crystal is itself among the listed phases, one from Alexandria.", "Occupations of the d shells' natural orbitals, out of 1 for each spin, with U = 1 eV on V: V1, majority 0.99 × 3, 0.11 × 2 and minority 0.09 × 2, 0.04 × 3; V2, majority 0.99 × 3, 0.11 × 2 and minority 0.10, 0.09, 0.04 × 3.", "Its band edges weren't searched for again with spin–orbit coupling, so its gap with that may be too wide."]}, "run_times": {"relaxation_and_ground_state": ["The learned potential PET-OMat, first guess at the structure, which DFT may not use (17 atoms): 12 s on 4 vCPUs (AMD EPYC).", "Our DFT code, r²SCAN+U single point, 6 runs (17 atoms, spin-polarised): from 17 s (49 k-points) to 28 s (81 k-points, light settings) on 4 vCPUs (Intel Xeon), summing to 2.3 min.", "Our DFT code, r²SCAN+U single point, 8 runs (spin-polarised): from 11 s (17 atoms, 200 k-points, light settings) to 29 s (34 atoms, 100 k-points, light settings) on 16 vCPUs (Intel Xeon), summing to 2.3 min.", "Our DFT code, r²SCAN+U relaxation, 3 runs (spin-polarised): from 18 s (17 atoms, 81 k-points, 6 steps) to 54 s (34 atoms, 80 k-points, 4 steps) on 16 vCPUs (Intel Xeon), summing to 90 s.", "Our DFT code, r²SCAN+U single point (17 atoms, 81 k-points, light settings): 27 s on 4 vCPUs (Intel Xeon).", "Our DFT code, r²SCAN+U single point with band energies, 4 runs (34 atoms, spin-polarised): from 18 s (20 k-points, bands at 11 k-points) to 3.2 min (80 k-points, bands at 31 k-points) on 16 vCPUs (Intel Xeon), summing to 9.7 min.", "Our DFT code, r²SCAN+U+SOC single point with band energies (34 atoms, 20 k-points, bands at 11 k-points): 83 s on 16 vCPUs (Intel Xeon).", "Together these used 4.2 vCPU-hours."]}}